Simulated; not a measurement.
{"formula": "Cs4K3NaF8", "space_group": "R-3m", "property": "spin–orbit splittings at the band edges", "method": {"name": "r²SCAN with spin–orbit coupling", "program": "dft", "known_error": "In our tests on 11 semiconductors with no atom heavier than tellurium, r²SCAN's split-off energies were typically 5% under the measured ones (in Carrier and Wei, arXiv:cond-mat/0403409), while its gaps are usually too narrow, and its spin splittings have had only one test against measurement (Sakano et al., arXiv:1205.3005)."}, "notes": ["The bands, and so the gap, were made self-consistent with spin–orbit coupling, with no atom moved.", "The crystal has an inversion, which with time reversal keeps every level twofold, so no band's spins are split.", "The remaining notes are on the crystal's structure and ground state.", "The gap of a halide in r²SCAN is typically 25 to 35% too narrow, by our tests."], "structure": {"cell": {"a": 7.871, "c": 19.567}, "sites": [["Cs", "3a", 0, 0, 0], ["Cs", "9e", 0.5, 0, 0], ["K", "9d", 0.5, 0, 0.5], ["Na", "3b", 0, 0, 0.5], ["F", "6c", 0, 0, 0.2386], ["F", "18h", 0.16, 0.84, 0.5702]], "relaxed_in": "r²SCAN", "starting_structure": "a calculated one from the Alexandria database"}, "values": {"r²SCAN_gap_without_the_coupling_eV": 6.38, "r²SCAN_gap_with_the_coupling_eV": 6.36, "valence_top_at": "Γ", "conduction_bottom_at": "Γ", "valence_spin_splitting_meV": 0, "valence_spin_splitting_coefficient_α_eV_Å": 0, "conduction_spin_splitting_meV": 0, "conduction_spin_splitting_coefficient_α_eV_Å": 0}, "ground_state": {"method": "r²SCAN", "program": "dft", "energy_above_hull_meV_per_atom": 57, "magnetic_order": "none"}, "notes_on_the_results": {"notes": ["Without the coupling, the conduction edge at Γ has three levels within 61 meV. With it, the second pair of levels there lies 60 meV higher than the first, and the third 61 meV higher. The closest fit to one threefold level has a split-off energy of 2.4 meV. That doesn't count as a value, since unrelated levels can fit so small an energy by chance.", "Without the coupling, the valence edge isn't a threefold level that lies clear of the other bands, so it gets no split-off energy."]}, "run_times": {"this_property": ["r²SCAN+SOC single point with band energies (16 atoms, 3×3×3 k-mesh, with a search for the band edges over many further k-points): 10 s on 16 vCPUs (Intel Xeon)."]}}